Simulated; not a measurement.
{"formula": "SrRuOsO6", "space_group": "P312", "property": "lattice thermal conductivity", "of": {"temperature_K": 600}, "method": {"name": "the phonons' Boltzmann equation with three-phonon, four-phonon and isotope scattering but none by spins, and wave-like tunnelling between branches, on forces from r²SCAN", "program": "The DFT code, phono3py 4.13 and FourPhonon 1.3, with our own scripts for the force constants", "known_error": "In our test of r²SCAN near 300 K on 44 crystals that are bonded in three dimensions, it lay typically 13% above single crystals' measured values and 50% above polycrystals', and one in ten was off by a factor of 2. None of those was a metal or a magnet, or held hydrogen."}, "notes": ["Ru and Os are ordered here on sites with like surroundings, over which a real sample may mix them at random. The conductivity is the ordered model's. Scattering by disorder is left out, so the disordered alloy's may be several times lower, above all where it mixes unlike masses.", "The conductivity is a mean over directions, for the perfect lattice as it is at 0 K, whether or not that survives to this temperature.", "The force constants were fitted to the forces in 158 randomly displaced supercells, with Born charges found by perturbation theory with PBEsol+U, on the crystal as relaxed in that, with a U of 2.5 eV on Os and 3.5 eV on Ru.", "The forces are those of the ferrimagnetic state that was calculated, at 0 K. Heat that the spins carry is left out, and so is their scattering of phonons. That scattering would lower the lattice's part, above all where the spins are disordered. In our test at 300 K, MnF₂, MnO and MnTe, and NiO and Fe₂O₃ with a U, came out at 0.7 to 1.4 times their measured conductivities, but Cr₂O₃ at 3.4 times.", "The strongest bonds set the cubic forces' share, which says little of a loosely held atom.", "The carriers' medians are weighted by the heat that each mode carries, and that of the free path needn't be the product of the other two. These medians follow whichever modes still carry the heat, so more scattering can raise them.", "The carriers' speed along a direction is only its part that way, and the figures that name no direction are of the mean.", "Branches are counted from the lowest at each wavevector.", "The phonons' mesh has 1,331 wavevectors, and a listed mode's share of the heat is that of all its equivalent wavevectors together. The modes nearest Γ also stand for the longer waves that the mesh misses, so their shares, and those of the lowest frequencies, depend on the mesh.", "Tunnelling between branches is in the conductivity, and is left out of the shares of the heat and of the medians.", "The heat capacity and the diffusivity too are the vibrations' alone.", "Wavevectors q are in the reciprocal axes of the conventional cell.", "The values leave out spin–orbit coupling.", "The remaining notes are on the crystal's structure and ground state.", "The magnetic orders were compared without spin–orbit coupling, which is strong on Ru and Os, and can change which is lowest.", "r²SCAN can choose the wrong magnetic order, or give one to a crystal that really has none."], "caution": "The crystal's structure or ground state is in some doubt; see the notes after the results.", "values": {"conductivity_W_per_m_K": 2.7, "conductivity_by_axis_W_per_m_K": {"a": 3.2, "b": 3.2, "c": 1.6}, "isotopically_pure_conductivity_W_per_m_K": 2.7, "conductivity_in_100_nm_grains_W_per_m_K": 2.2, "conductivity_by_axis_within_one_100_nm_grain_W_per_m_K": {"a": 2.7, "b": 2.7, "c": 1.2}, "frequency_below_which_heat_is_carried_in_100_nm_grains_cm-1": {"50%": 67, "90%": 210}, "percent_of_heat_by_the_lowest_three_branches_in_100_nm_grains": 79, "lattice_thermal_diffusivity_mm2_per_s": 0.96, "isochoric_heat_capacity_MJ_per_m3_K": 2.77, "heat_carriers": {"median_free_path_nm": 10, "median_speed_km_per_s": 2.2, "median_lifetime_ps": 4.7, "percent_of_heat_capacity_that_carries_half_the_heat": 1.6}, "heat_carriers_along_the_best_direction": {"median_speed_km_per_s": 1.8, "median_lifetime_ps": 4.5, "percent_of_heat_capacity_that_carries_half_the_heat": 1.0}, "heat_carriers_along_the_worst_direction": {"median_speed_km_per_s": 1.5, "median_lifetime_ps": 5.6, "percent_of_heat_capacity_that_carries_half_the_heat": 0.57}, "frequency_below_which_heat_is_carried_cm-1": {"50%": 63, "90%": 158}, "percent_of_heat_by_frequency_cm-1": {"0 to 50": 37, "50 to 100": 43, "100 to 150": 9, "150 to 200": 2, "200 to 250": 1, "250 to 300": 3, "over 300": 5}, "percent_of_heat_by_branch": {"1": 22, "2": 28, "3": 33, "4": 1, "5": 2, "6": 2, "7 to 27": 12}, "modes_that_carry_the_most_heat": [{"branch": 3, "at": "q = (1/11, 0, 0)", "equivalent_wavevectors": 6, "frequency_cm-1": 40, "speed_km_per_s": 5.8, "lifetime_ps": 17, "percent_of_heat": 6.9}, {"branch": 3, "at": "q = (1/11, 0, 1/11)", "equivalent_wavevectors": 12, "frequency_cm-1": 45, "speed_km_per_s": 5.3, "lifetime_ps": 6.8, "percent_of_heat": 3.7}, {"branch": 3, "at": "q = (0, 0, 1/11)", "equivalent_wavevectors": 2, "frequency_cm-1": 23, "speed_km_per_s": 3.8, "lifetime_ps": 54, "percent_of_heat": 2.8}, {"branch": 2, "at": "q = (1/11, 0, 1/11)", "equivalent_wavevectors": 12, "frequency_cm-1": 23, "speed_km_per_s": 2.8, "lifetime_ps": 15, "percent_of_heat": 2.4}, {"branch": 1, "at": "q = (1/11, 0, 1/11)", "equivalent_wavevectors": 12, "frequency_cm-1": 21, "speed_km_per_s": 2.5, "lifetime_ps": 19, "percent_of_heat": 2.3}, {"branch": 3, "at": "q = (1/11, 1/11, 0)", "equivalent_wavevectors": 6, "frequency_cm-1": 67, "speed_km_per_s": 5.5, "lifetime_ps": 6.6, "percent_of_heat": 1.7}, {"branch": 3, "at": "q = (2/11, 0, 1/11)", "equivalent_wavevectors": 12, "frequency_cm-1": 79, "speed_km_per_s": 5.1, "lifetime_ps": 3.8, "percent_of_heat": 1.5}, {"branch": 2, "at": "q = (1/11, 1/11, 0)", "equivalent_wavevectors": 6, "frequency_cm-1": 32, "speed_km_per_s": 2.8, "lifetime_ps": 20, "percent_of_heat": 1.4}], "heat_capacity_weighted_anharmonic_linewidth_percent_of_frequency": 3.1, "cubic_forces_at_classical_thermal_displacements_percent_of_harmonic": 24, "four_phonon_percent_of_heat_carrying_phonons_scattering": 9, "tunnelling_percent_of_conductivity": 12}, "structure": {"cell": {"a": 5.25, "c": 5.231}, "sites": [["Sr", "1a", 0, 0, 0], ["Ru", "1d", "1/3", "2/3", 0.5], ["Os", "1f", "2/3", "1/3", 0.5], ["O", "6l", 0.3797, 0.0025, 0.3002]], "relaxed_in": "r²SCAN", "starting_structure": "a calculated one from the Alexandria database"}, "ground_state": {"method": "r²SCAN", "program": "dft", "energy_above_hull_meV_per_atom": 0, "magnetic_order": "ferrimagnetic"}, "notes_on_the_results": {"notes": ["The conductivity would be 10% higher without four-phonon scattering, and 1% higher in the relaxation-time approximation.", "Our own correction for the longest sound waves, which phono3py's mesh samples poorly, gives 8% of the conductivity.", "The grains' walls are taken to scatter every phonon. The conductivity in grains includes 0.31 W/(m K) of tunnelling, which was calculated again with the walls' scattering added to the modes' widths. The values by axis within one grain include tunnelling.", "Tunnelling isn't calculated again for the mean values without four-phonon scattering and with one isotope of each element, but is held at 0.31 W/(m K).", "By the fitted force constants, the lowest optical mode at Γ is 124 cm⁻¹, moving the atoms mostly perpendicular to c, with 81% of its kinetic energy on Sr and 10% on Os; and the lowest mode of the waves that double the cell, at L, is 45 cm⁻¹, moving the atoms mostly perpendicular to c, with 36% of its kinetic energy on Os, 29% on Sr, 17% on O and 17% on Ru. A mode can be low because its atoms are heavy, so these shares needn't show which atom is held most loosely.", "A separate calculation of its harmonic spectrum, by frozen waves, found no imaginary mode at its own wavevectors.", "The remaining notes are on the crystal's structure and ground state.", "Without a U, the gap in r²SCAN of a compound with moments on an open d shell can be several times too narrow."]}, "run_times": {"this_property": ["Drawing of randomly displaced supercells: 1 s on 4 vCPUs (Intel Xeon).", "r²SCAN single point, 162 runs (spin-polarised): from 27 s (27 atoms, 45 k-points) to 3.1 min (45 atoms, 84 k-points) on 16 vCPUs (Intel Xeon), summing to 3.1 h.", "PBEsol+U single point, 3 runs (9 atoms, spin-polarised): from 12 s (81 k-points) to 28 s (384 k-points) on 4 vCPUs (Intel Xeon), summing to 64 s.", "PBEsol+U relaxation (9 atoms, 150 k-points, spin-polarised, 6 steps): 34 s on 4 vCPUs (Intel Xeon).", "PBEsol+U single point with band energies (9 atoms, 7×7×7 k-mesh, bands at 136 k-points, spin-polarised): 15 s on 16 vCPUs (Intel Xeon).", "PBEsol+U single point with band energies, 2 runs (9 atoms, 7×7×7 k-mesh, spin-polarised): 27 s (bands at 39 k-points) and 40 s (bands at 54 k-points) on 4 vCPUs (Intel Xeon).", "PBEsol+U DFPT permittivity and Born charges with their ground state (9 atoms, 7×7×7 k-mesh, further k-points of its own for the field's response, spin-polarised): 47 s on 16 vCPUs (Intel Xeon).", "phono3py and FourPhonon, phonon Boltzmann transport with three-phonon scattering and randomly sampled four-phonon processes, after a fit of force constants to given forces (9 atoms, 1,331 three-phonon q-points): 6.2 min on 16 vCPUs (AMD EPYC).", "Together these used 52 vCPU-hours."]}}